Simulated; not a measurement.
{"property": "core-level binding energies and their shifts (XPS)", "molecule": "SeEt2", "molecule_name": "diethylselenium", "structure_from": "One conformer of a single free molecule, which r²SCAN+rVV10 in our DFT code relaxed from the learned potential OrbMol's. Some such vapours are largely dimers, and some of these compounds may never have been made.", "series": ["Core levels of the compounds MEt2, as free molecules, changing the central atom M"], "definition": "A binding energy is the energy that takes one electron out of that atom's core shell, with the other electrons relaxed and the nuclei held, as in the main line of an X-ray photoelectron spectrum (XPS). It counts from the vacuum level. A shift is this line less the other, so that a positive one is a higher binding energy. Its initial-state part is the change in the depth of the shell's Kohn–Sham level without a hole, and its final-state part is the rest, which is negative where the hole is better screened. Satellites, multiplets and vibrations are left out.", "method": "Plane-wave PAW DFT in VASP 6.6.1, in r²SCAN, HSE06, RPBE and PBEsol, all on that one structure, with a cutoff of 450 eV, real-space projectors, Gaussian smearing of 0.05 eV and a cube 16 Å wide, with the Coulomb kernel cut off. The PAW files are Se_GW, C and H. Each energy is the difference of two self-consistent total energies, with and without the hole (ΔSCF). The hole is spherical and has no spin, and the rest of the core is frozen. The runs have no spin. The electron leaves the molecule. With a hole the bands' fillings are held, with few or no empty bands, so VASP's warnings of too few bands and of their order are expected. The energy is minimised until a step gains under 3 meV, or for at most 40 steps (twice, if those still gain over 30), in PBEsol from the ground state's orbitals, and then in each other functional from the last one's. That aims at the state which grows out of the ground state, though where the hole pulls an empty level down, electrons can drift into it. Charges are Bader's, from critic2, and count the hole's own. They're only a rough guide to a shift, since a hole makes its atom's basin swell, and the border between two atoms of one element moves easily.", "scale": "The calculation gives only differences, so each functional is made to match one measured line of each element, which no shift depends on: Se 3d5/2 at 53.1 eV from the Fermi level in 2H-NbSe₂ (as given by Merentsov et al., 2023), with HSE06 made to match r²SCAN on H2Se gas instead; C 1s at 290.84 eV in CH4 gas (as given by Wang and Chong, 2025). ", "known_errors": "Our lab check was on free molecules. r²SCAN missed 90 measured shifts between two gases or two atoms of one by 0.14 eV on average, or 7% of their mean size (HSE06 by 0.16 eV, RPBE by 0.21 eV and PBEsol by 0.17 eV), and by 0.8 at most, and had the right sign in 86 of the 86 of 0.2 eV or more. That met our own marks. It didn't cover all of this molecule's elements. The scale of Se is set in a metallic crystal, and carries over to other materials less well. On such scales r²SCAN's binding energies of gases were off from measurements by -0.1 to +0.1 eV for Sn, -1.2 to -0.3 eV for Ti, -1.1 to -0.3 eV for Cr, +0.3 to +0.4 eV for Fe and +0.2 to +0.9 eV for Co (at most 0.3%), and no other element was tested. A distance between such a line and another element's has that error too, and shifts between like compounds should be surer. On the molecules by which we chose the PAW files, r²SCAN's shifts differed on average from those of all-electron PySCF, whose whole core relaxes, by 0.03 eV for Se (2%; 2 molecules; 0.03 eV in the final-state part alone) and 0.05 eV for C (1%; 10 molecules; 0.03 eV in the final-state part alone). A line also depends on its structure: bonds 0.02 Å shorter moved one molecule's Hf 4f by 0.22 eV.", "lines": [{"line": "Se 3d5/2", "atom": "Se1", "which_is": "Se bonded to 2 C", "atoms_like_it_with_itself": 1, "bond_lengths_ang": {"C": [1.96, 1.96]}, "binding_energy_eV": {"r²SCAN": 60.76, "HSE06": 60.8, "RPBE": 60.58, "PBEsol": 60.59}, "shifts": [{"from": "free H2Se's Se bonded to 2 H", "eV": {"r²SCAN": -1.71, "HSE06": -1.67, "RPBE": -1.7, "PBEsol": -1.62}, "initial-state_part_in_r²SCAN_eV": -0.8, "final-state_part_in_r²SCAN_eV": -0.91}], "in_r²SCAN": {"bader_charge_without_and_with_the_hole_e": [0.1, 0.26]}}, {"line": "C 1s", "atom": "C2", "which_is": "C bonded to 3 H and C", "atoms_like_it_with_itself": 2, "bond_lengths_ang": {"H": [1.09, 1.09, 1.09], "C": [1.52]}, "binding_energy_eV": {"r²SCAN": 290.67, "HSE06": 290.67, "RPBE": 290.61, "PBEsol": 290.68}, "shifts": [{"from": "free CH4's C bonded to 4 H", "eV": {"r²SCAN": -0.17, "HSE06": -0.17, "RPBE": -0.23, "PBEsol": -0.16}, "initial-state_part_in_r²SCAN_eV": 0.51, "final-state_part_in_r²SCAN_eV": -0.68}], "in_r²SCAN": {"bader_charge_without_and_with_the_hole_e": [0.06, -1.13]}}, {"line": "C 1s", "atom": "C3", "which_is": "C bonded to 2 H, C and Se", "atoms_like_it_with_itself": 2, "bond_lengths_ang": {"H": [1.09, 1.09], "C": [1.52], "Se": [1.96]}, "binding_energy_eV": {"r²SCAN": 290.85, "HSE06": 290.86, "RPBE": 290.75, "PBEsol": 290.9}, "shifts": [{"from": "free CH4's C bonded to 4 H", "eV": {"r²SCAN": 0.01, "HSE06": 0.02, "RPBE": -0.09, "PBEsol": 0.06}, "initial-state_part_in_r²SCAN_eV": 1.29, "final-state_part_in_r²SCAN_eV": -1.28}], "in_r²SCAN": {"bader_charge_without_and_with_the_hole_e": [-0.16, -1.1]}}], "agreement_of_the_functionals": {"shifts_whose_sign_they_agree_on": 2, "shifts_whose_sign_they_disagree_on": 0, "other_shifts_within_0.1_eV_of_zero_in_one_or_more": 1, "their_mean_span": "0.10 eV, or 16% of the shifts' mean size"}, "structure": {"about": "In Å. The atoms with lines are numbered.", "atoms": ["Se1 0.00 0.00 0.00", "C2 0.68 2.36 -1.59", "C3 -0.38 1.80 -0.67", "C -1.15 -0.87 -2.55", "C 0.11 -0.94 -1.72", "H -2.01 -1.26 -1.99", "H -1.38 0.16 -2.84", "H -1.04 -1.45 -3.46", "H 0.98 -0.56 -2.26", "H 0.34 -1.97 -1.42", "H 0.43 3.38 -1.89", "H 1.66 2.37 -1.10", "H 0.77 1.77 -2.50", "H -1.36 1.78 -1.15", "H -0.47 2.39 0.24"]}, "run_times": ["the ground state of a molecule in VASP, in PBEsol and then RPBE and then r²SCAN and then HSE06 (15 atoms): 175 s on 16 vCPUs (Intel Xeon).", "a core hole of a molecule in VASP, in PBEsol and then RPBE and then r²SCAN and then HSE06, 3 runs (15 atoms): 128 to 146 s each on 16 vCPUs (AMD EPYC)."]}